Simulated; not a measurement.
{"formula": "NdN", "space_group": "Fm-3m", "property": "relaxed structure and ground state", "method": {"name": "PBEsol", "program": "VASP 6.6.1", "in_general": "The crystal is relaxed with density functional theory in VASP, a plane-wave PAW code, using PBEsol, a GGA functional, with spin. DFT starts from a learned potential's guess (PET-MAD or PET-OMat) where that lies near the starting structure, and from the starting structure too where the guess goes far. A few collinear magnetic orders are tried wherever a moment survives, and the relaxation keeps the starting symmetry unless such an order lowers it. All this is at 0 K, for perfectly ordered crystals, without zero-point energy, spin–orbit coupling, a Hubbard U or long-range dispersion forces. VASP gives the energies, forces and stresses, and our own optimiser moves the atoms and the cell, with the stress corrected for the finite cutoff.", "caveats": ["Holding 4f in the core can leave false steps in formation energy against La and Lu, which keep it in the valence. We haven't measured them in PBEsol. A frozen 4f shell overstates the lanthanides' contraction. In our r²SCAN tests against measured cells, insulators' volumes were typically 2% too large with Pr or Nd and 1 to 2% too small with Dy to Tm, against 0.5% too large with Y, La or Lu.", "Our PAW files hold the 4f electrons of Nd in the core, as those of a trivalent ion, so its 4f moments and levels are left out unless a method treats that shell by name."]}, "notes": ["Nd is calculated as trivalent, with its 4f electrons held in the core, so their moment and levels are left out.", "Holding 4f in the core can leave false steps in formation energy against La and Lu, which keep it in the valence. We haven't measured them in PBEsol. A frozen 4f shell overstates the lanthanides' contraction. In our r²SCAN tests against measured cells, insulators' volumes were typically 2% too large with Pr or Nd and 1 to 2% too small with Dy to Tm, against 0.5% too large with Y, La or Lu."], "structure": {"cell": {"a": 5.107}, "sites": [["Nd", "4a", 0, 0, 0], ["N", "4b", 0.5, 0.5, 0.5]], "relaxed_in": "PBEsol", "starting_structure": "a measured one from the Crystallography Open Database", "before_relaxation": {"space_group": "Fm-3m", "cell": {"a": 5.132}, "sites": [["Nd", "4a", 0, 0, 0], ["N", "4b", 0.5, 0.5, 0.5]]}}, "values": {"volume_Å3_per_atom": 16.65, "density_g_per_cm3": 7.89, "formation_energy_eV_per_atom": -1.468, "band_gap_eV": 0.0, "magnetic_order_without_4f_moments": "none"}, "measured": ["Measured at an unlisted temperature: a = 5.132 Å (Monatshefte für Chemie 111, 945, 1980; COD 1537963). The relaxed volume is 1.4% smaller."], "notes_on_the_results": {"notes": ["Relaxed NdN: space group Fm-3m, 2 atoms in the primitive cell, 16.65 Å³ per atom, 7.89 g/cm³", "Neighbours: Nd has 6 N at 2.55 Å and 12 Nd at 3.61 Å [NdN₆ octahedron]. N has 6 Nd at 2.55 Å.", "Formation energy: −1.468 eV per atom, from double hcp Nd (space group P6_3/mmc) and N₂ molecules.", "Magnetism: no moments. No lower state came from starting with parallel spins. Nd's 4f moment is left out, since its 4f electrons are held in the core.", "Band gap (PBEsol): none, as the valence and conduction bands overlap, by at least 0.09 eV. The density of states at the Fermi level, averaged over about 0.1 eV, is 0.04 per eV per atom."]}, "run_times": {"this_calculation": ["VASP, PBEsol single point, 3 runs (2 atoms, light settings): from 6 s (5×5×5 k-mesh, spin-polarised) to 11 s (11×11×11 k-mesh, spin-polarised) on 16 vCPUs (AMD EPYC), summing to 23 s.", "The learned potential PET-OMat, finite-difference Hessian to precondition DFT's relaxation, 2 runs (2 atoms): 11 s each on 4 vCPUs (AMD EPYC).", "VASP, PBEsol relaxation, 2 runs (2 atoms, 3 steps): 15 s (11×11×11 k-mesh) and 21 s (15×15×15 k-mesh) on 16 vCPUs.", "VASP, PBEsol single point with band energies (2 atoms, 11×11×11 k-mesh, bands at 529 k-points): 22 s on 16 vCPUs (AMD EPYC).", "Together these used 23 vCPU-minutes."]}}